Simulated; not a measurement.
{"formula": "SrMg2N2", "space_group": "P-3m1", "property": "point defect", "of": {"defect": "interstitial Sr"}, "method": {"name": "r²SCAN supercell at one k-point, searched from several starting structures in PBEsol, corrected for its size, and set against HSE06's band edges", "program": "VASP 6.6.1, with our DFT code for the band edges and the permittivity, and pydefect 0.10.1 for the correction", "known_error": "This sort of defect wasn't checked systematically, but donors' levels deeper than 0.1 eV were 0.4 eV from measured ones on average, and anion vacancies' 0.6 eV; formation energies were 0.5 eV off for Schottky and Frenkel pairs, nearly all in halides, and a like calculation of neutral oxygen vacancies was 0.8 eV off."}, "notes": ["Charges from +2 to 0 were calculated, in a supercell of 60 atoms whose images lie 9.6 Å apart. There, at one mean-value k-point, away from Γ, VASP relaxed seven defect structures with PBEsol, and then, with r²SCAN, the best at each charge that the defect held. A relaxation stops, often at its first step in the second functional, once it is predicted to gain under 4 meV more in the first or 8 meV in the second, and that gain is counted. One that runs out of steps may have up to 50 meV left. The size correction (after Kumagai and Oba) uses a static permittivity of 14.4 to 19.1 by axis.", "Aligned by the mean electrostatic potential, HSE06's valence-band top lies 0.55 eV below r²SCAN's, and its conduction-band bottom 0.06 eV below r²SCAN's, whose gap is 2.41 eV with the supercell's settings. Unless it is said below, a deep level stays put while those edges move, so its depth changes by that edge's shift.", "N₂ is taken as no richer than at 1000 K and 1 bar, and all else is at 0 K.", "Only its likeliest places were calculated, so a lower one may have been missed. Only the nearest neighbours are listed, so longer bonds may be left out. HSE06 often makes so wide a gap too narrow, by a few tenths of an eV or, in the widest, by over 2 eV, so levels may lie further from one edge or both than is given, and one just inside the true gap may be missed. The edges' error also passes into the formation energies of charged states, and of those with a shallow or localised carrier.", "The remaining notes are on the crystal's structure and ground state.", "The gap in r²SCAN is typically 20 to 30% too narrow, by our tests."], "caution": "Some of these results are doubtful; see the notes after them.", "structure": {"cell": {"a": 3.612, "c": 6.346}, "sites": [["Sr", "1a", 0, 0, 0], ["Mg", "2d", "1/3", "2/3", 0.3694], ["N", "2d", "1/3", "2/3", 0.7195]], "relaxed_in": "r²SCAN", "starting_structure": "a calculated one from the Materials Project"}, "values": {"host_band_gap_eV": 2.91, "stable_charges": [2, 1, 0], "further_charges_may_be_stable": true, "transition_levels": [{"charges": "+2/+1", "above_valence_band_eV": 2.86, "below_conduction_band_eV": 0.05, "kind": "shallow donor"}, {"charges": "+1/0", "above_valence_band_eV": 2.9, "below_conduction_band_eV": 0.01, "kind": "shallow donor"}], "formation_energy_with_fermi_level_at_valence_band_top_eV": {"+2": 1.41, "+1": 4.27, "0": 7.17}, "formation_energy_with_fermi_level_in_mid_gap_eV": 4.32, "growth_for_these_energies": {"favours_the_defect": "most", "chemical_potentials_from_elements_at_0_K_eV": {"Sr": -0.24}, "in_equilibrium_with": ["solid Mg₃N₂ from the Materials Project", "solid Sr₂N from the Materials Project"]}, "opposite_growth": {"chemical_potentials_from_elements_at_0_K_eV": {"Sr": -0.6}, "in_equilibrium_with": ["N₂ gas at 1000 K and 1 bar", "solid Mg₃N₂ from the Materials Project"], "adds_to_formation_energy_eV": 0.36}}, "ground_state": {"method": "r²SCAN", "program": "our DFT code", "energy_above_hull_meV_per_atom": 0, "magnetic_order": "none"}, "notes_on_the_results": {"notes": ["The level (+2/+1) is shallow: no deeper state of its electron was found by a search that began in PBEsol, and a hydrogen-like model with a calculated band mass of 0.24 free-electron masses binds it by roughly 0.052 eV. The level (+1/0) is shallow: no deeper state of its electron was found by a search that began in PBEsol, and a hydrogen-like model with a calculated band mass of 0.24 free-electron masses binds it by roughly 0.013 eV.", "At a charge of +2, it has 4 N at 2.34 to 2.70 Å and 4 Mg at 2.78 to 2.81 Å, and 2 Mg atoms have moved 1.5 Å away from it.", "From its element at 0 K, whatever else that would form, it costs 0.24 eV less.", "No run was made at a negative charge, since the search stops where PBEsol shows no level of the defect's own for more electrons, so such a state isn't ruled out."]}, "run_times": {"this_property": ["Our DFT code, r²SCAN single point (5 atoms, 196 k-points): 7 s on 4 vCPUs (Intel Xeon).", "Our DFT code, HSE06 single point with band energies (5 atoms, 196 k-points, bands at 3 k-points): 18 s on 16 vCPUs (AMD EPYC).", "Our DFT code, r²SCAN single point with band energies (5 atoms, 288 k-points, bands at 4 k-points): 7 s on 4 vCPUs (Intel Xeon).", "Our DFT code, r²SCAN DFPT Γ-point phonons, permittivity and Born charges with their ground state (5 atoms, 243 k-points, further k-points of its own for the field's response): 26 s on 4 vCPUs (AMD EPYC).", "pydefect, finite-size charge corrections, 6 runs: 2 to 3 s each on 4 vCPUs (AMD EPYC), summing to 15 s.", "Its runs, timed or not, include those on the perfect crystal, and any on an element, but not those behind its hull of competing phases."]}}